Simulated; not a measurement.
{"formula": "SrGaGe", "space_group": "P-6m2", "property": "relaxed structure and formation energy", "method": {"name": "r²SCAN", "program": "dft", "known_error": "On alloys and other crystals with few anions or none in our tests, it missed measured formation enthalpies by 0.05 eV per atom and volumes by 1.5% on average. Its competing phases and elements may have used any of our builds. Put on one zero, their energies agreed within 0.13 meV per atom in nine of ten, but about one magnetic run in fifty ended in another state."}, "notes": ["A learned potential took the relaxation's first steps, and DFT finished it. No distortion of lower symmetry was looked for, except any that an order of spins or orbitals brings, so the crystal may be unstable against one.", "The hull is built from a list of measured and predicted phases of these elements, in the same method. Most of those were relaxed by a learned potential and then loosely by DFT, which in a few left the potential's cell as it was.", "The states at the Fermi level are averaged over about 0.1 eV.", "The formation energy is relative to fcc Sr (ferromagnetic in r²SCAN, unlike the real metal; the moments lower that metal by about 8 meV per Sr atom), α-Ga and diamond Ge.", "The relaxed crystal is itself among the listed phases, one from the Materials Project."], "values": {"formation_energy_eV_per_atom": -0.615, "energy_above_hull_meV_per_atom": 20, "cohesive_energy_eV_per_atom": 3.45, "band_gap_eV": 0.0, "states_at_fermi_level_per_eV_per_atom": 0.34, "unenhanced_sommerfeld_coefficient_mJ_per_K2_per_mol_of_atoms": 0.81, "density_g_per_cm3": 5.14, "volume_Å3_per_atom": 24.75, "magnetic_order": "none", "dimensions_of_bonding": 3, "is_polar": false, "nearest_neighbours_Å": {"Ga–Ge": 2.46, "Sr–Ga": 3.41}, "neighbours": {"Sr": "6 Ga at 3.41 Å and 6 Ge at 3.41 Å", "Ga": "3 Ge at 2.46 Å and 6 Sr at 3.41 Å", "Ge": "3 Ga at 2.46 Å and 6 Sr at 3.41 Å"}, "lowest_mixture_of_other_formulas": [{"formula": "Sr3Ga4Ge2", "space_group": "C2/m", "share_of_atoms": 0.75, "formation_energy_eV_per_atom": -0.642, "structure_is_from": "Alexandria"}, {"formula": "SrGe2", "space_group": "P-3m1", "share_of_atoms": 0.25, "formation_energy_eV_per_atom": -0.572, "structure_is_from": "the Materials Project"}], "energy_above_that_mixture_meV_per_atom": 10}, "structure": {"cell": {"a": 4.265, "c": 4.714}, "sites": [["Sr", "1a", 0, 0, 0], ["Ga", "1d", "1/3", "2/3", 0.5], ["Ge", "1f", "2/3", "1/3", 0.5]], "relaxed_in": "r²SCAN", "before_relaxation": {"source": "a calculated one from the Alexandria database", "space_group": "P-6m2", "cell": {"a": 4.33, "c": 4.694}, "sites": [["Sr", "1a", 0, 0, 0], ["Ga", "1d", "1/3", "2/3", 0.5], ["Ge", "1f", "2/3", "1/3", 0.5]]}}, "notes_on_the_results": {"notes": ["The crystal lies 20 meV per atom above another structure of this formula, one from the Materials Project in space group P6_3/mmc. That structure has a formation energy of −0.636 eV per atom and 24.9 Å³ per atom, and is listed with 12 atoms in its primitive cell. On its own mesh of k-points, that structure's gap is zero in r²SCAN. The Materials Project or the COD lists a sample in that space group.", "No moments survive from a start with parallel spins."]}, "run_times": {"relaxation_and_ground_state": ["The learned potential PET-MAD, first guess at the structure, which DFT may not use (3 atoms): 19 s on 4 vCPUs (Intel Xeon).", "r²SCAN single point, 3 runs (3 atoms): from 6 s (135 k-points, spin-polarised) to 8 s (8×8×8 k-mesh, spin-polarised, light settings) on 4 vCPUs (Intel Xeon), summing to 20 s.", "r²SCAN relaxation (3 atoms, 648 k-points, 4 steps): 11 s on 4 vCPUs (Intel Xeon).", "r²SCAN relaxation (3 atoms, 3,584 k-points, 4 steps): 12 s on 16 vCPUs (Intel Xeon).", "r²SCAN single point with band energies (3 atoms, 9×9×9 k-mesh, bands at 248 k-points): 7 s on 4 vCPUs (Intel Xeon).", "Together these used 7.0 vCPU-minutes."]}}